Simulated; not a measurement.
{"series": "SiCl3OH* → SiCl2OH* + Cl*, on the clean faces of conductors", "what_changes": "the face", "about": "These values are gathered from the members' own records, and the series may have further members that aren't given here. A pair of members is compared in the methods that have both. The methods disagree on it if two put it in opposite orders, each by more than any stated margin, and it's otherwise too close to tell if one is within that margin. Signs are counted likewise. A percentage is null where the mean size is within the margin. Agreement between methods doesn't show that they're right.", "quantities": [{"quantity": "the reaction's energy, in eV", "methods_and_checks": ["Plane-wave PAW DFT. rev-vdW-DF2 made the structures and vibrations, from starts that learned potentials proposed, and r²SCAN+rVV10, optB88-vdW and RPBE are single points on those structures. optB88-vdW is close kin to rev-vdW-DF2, so their agreement shows little, and RPBE has no dispersion, so it binds large fragments too weakly. A star marks what is adsorbed. Each fragment is alone in its cell on a clean face, where a film that grows is crowded and rough. Energies are electronic, with no zero-point energy unless they say so. Against 9 binding energies of H, O and small molecules on Ru, Rh and Ir, derived from measurements, the mean absolute error was 0.33 eV (29% of the mean size) in rev-vdW-DF2, 0.49 (43%) in r²SCAN+rVV10, 0.33 (29%) in optB88-vdW and 0.29 (25%) in RPBE. In rev-vdW-DF2, all of them were too strong. RPBE's error is mostly that of NH₃ and two alkanes, which it binds too weakly or not at all. In rev-vdW-DF2, 7 differences between them of over 0.2 eV (0.61 on average) were 25% off, and 100% had the right sign. So rev-vdW-DF2 missed our pass mark (0.2 eV and 25%, with differences under 50% off and 85% right in sign). Trends between faces are barely tested. No measured case had a halogen, a precursor or a large ligand, or was on Mo or a compound."], "members": [{"member": "CsCl-type RuSi(110)", "note": "SiCl3OH* is taken as it lands from the gas, with no full bond from its Si to the slab. A form with one may be much lower, and may be the one in which it lands on another face.", "rev-vdW-DF2": -0.84, "r²SCAN+rVV10": -0.73, "optB88-vdW": -0.78, "RPBE": -0.64}, {"member": "Mo₃Si(110)", "note": "SiCl3OH* is taken as it lands from the gas, with no full bond from its Si to the slab. A form with one may be much lower, and may be the one in which it lands on another face.", "rev-vdW-DF2": -0.93, "r²SCAN+rVV10": -0.72, "optB88-vdW": -0.87, "RPBE": -0.66}, {"member": "Mo₅Si₃(110)", "note": "SiCl3OH* is taken as it lands from the gas, with no full bond from its Si to the slab. A form with one may be much lower, and may be the one in which it lands on another face.", "rev-vdW-DF2": -1.65, "r²SCAN+rVV10": -1.66, "optB88-vdW": -1.6, "RPBE": -0.96}, {"member": "hexagonal MoSi₂(10-11)", "note": "SiCl3OH* is taken as it lands from the gas, with no full bond from its Si to the slab. A form with one may be much lower, and may be the one in which it lands on another face.", "rev-vdW-DF2": -1.12, "r²SCAN+rVV10": -1.24, "optB88-vdW": -0.99, "RPBE": -0.46}, {"member": "tetragonal MoSi₂(110)", "rev-vdW-DF2": -0.42, "r²SCAN+rVV10": -0.39, "optB88-vdW": -0.41, "RPBE": -0.46}, {"member": "tetragonal MoSi₂(112)", "note": "SiCl3OH* is taken as it lands from the gas, with no full bond from its Si to the slab. A form with one may be much lower, and may be the one in which it lands on another face.", "rev-vdW-DF2": -1.21, "r²SCAN+rVV10": -1.28, "optB88-vdW": -1.13, "RPBE": -0.82}, {"member": "tetragonal WSi₂(112)", "note": "SiCl3OH* is taken as it lands from the gas, with no full bond from its Si to the slab. A form with one may be much lower, and may be the one in which it lands on another face.", "rev-vdW-DF2": -1.33, "r²SCAN+rVV10": -1.44, "optB88-vdW": -1.23, "RPBE": -0.93}], "agreement": {"margin": 0.05, "all methods but RPBE": {"on_each_member's_sign": {"agree": 7, "disagree": 0}, "on_each_pair's_order": {"agree": 19, "disagree": 0, "too_close_to_tell": 2}}, "all methods": {"on_each_member's_sign": {"agree": 7, "disagree": 0}, "on_each_pair's_order": {"agree": 15, "disagree": 2, "too_close_to_tell": 4}}, "r²SCAN+rVV10 against rev-vdW-DF2": {"on_each_member's_sign": {"agree": 7, "disagree": 0}, "on_each_pair's_order": {"agree": 19, "disagree": 0, "too_close_to_tell": 2}, "mean_difference": 0.00571, "mean_absolute_difference_as_percent_of_the_mean_size": 8.8, "mean_absolute_difference_in_changes_between_members_as_percent_of_their_mean_size": 30.9}, "optB88-vdW against rev-vdW-DF2": {"on_each_member's_sign": {"agree": 7, "disagree": 0}, "on_each_pair's_order": {"agree": 21, "disagree": 0}, "mean_difference": 0.07, "mean_absolute_difference_as_percent_of_the_mean_size": 6.5, "mean_absolute_difference_in_changes_between_members_as_percent_of_their_mean_size": 9.7}, "RPBE against rev-vdW-DF2": {"on_each_member's_sign": {"agree": 7, "disagree": 0}, "on_each_pair's_order": {"agree": 16, "disagree": 2, "too_close_to_tell": 3}, "mean_difference": 0.367, "mean_absolute_difference_as_percent_of_the_mean_size": 35.3, "mean_absolute_difference_in_changes_between_members_as_percent_of_their_mean_size": 65.5}}}, {"quantity": "the barrier, as the rise from the reactants to the highest of them, the top and the products, in eV", "methods_and_checks": ["Plane-wave PAW DFT. rev-vdW-DF2 made the structures and vibrations, from starts that learned potentials proposed, and r²SCAN+rVV10, optB88-vdW and RPBE are single points on those structures. optB88-vdW is close kin to rev-vdW-DF2, so their agreement shows little, and RPBE has no dispersion, so it binds large fragments too weakly. A star marks what is adsorbed. Each fragment is alone in its cell on a clean face, where a film that grows is crowded and rough. Energies are electronic, with no zero-point energy unless they say so. Against 15 barriers of small molecules on Ru, Rh, Ir and NiAl, derived from measurements (three are those of functionals that match molecular beams, one of them RPBE), the mean absolute error was 0.41 eV (46% of the mean size) in rev-vdW-DF2, 0.50 (55%) in r²SCAN+rVV10, 0.35 (39%) in optB88-vdW and 0.16 (18%) in RPBE. On average rev-vdW-DF2 put the 7 from the gas 0.56 eV (77%) too low, the 5 splittings on the surface 0.29 eV (31%) too low and the 3 recombinations 0.28 eV (22%) too high. In rev-vdW-DF2, 29 differences between them of over 0.2 eV (0.87 on average) were 58% off, and 86% had the right sign. So rev-vdW-DF2 missed our pass mark (0.2 eV and 25%, with differences under 50% off and 85% right in sign). RPBE met it. Trends between faces are barely tested. No measured case had a halogen, a precursor or a large ligand, or was on Mo or a silicide."], "members": [{"member": "CsCl-type RuSi(110)", "note": "SiCl3OH* is taken as it lands from the gas, with no full bond from its Si to the slab. A form with one may be much lower, and may be the one in which it lands on another face.", "rev-vdW-DF2": 0.75, "r²SCAN+rVV10": 0.85, "optB88-vdW": 0.78, "RPBE": 0.91}, {"member": "Mo₃Si(110)", "note": "The reactants are still whole on both sides of this saddle, so it only changes how they're bound. SiCl3OH* is taken as it lands from the gas, with no full bond from its Si to the slab. A form with one may be much lower, and may be the one in which it lands on another face.", "rev-vdW-DF2": 0.23, "r²SCAN+rVV10": 0.28, "optB88-vdW": 0.28, "RPBE": 0.45}, {"member": "Mo₅Si₃(110)", "note": "SiCl3OH* is taken as it lands from the gas, with no full bond from its Si to the slab. A form with one may be much lower, and may be the one in which it lands on another face.", "rev-vdW-DF2": 0.6, "r²SCAN+rVV10": 0.68, "optB88-vdW": 0.65, "RPBE": 0.86}, {"member": "hexagonal MoSi₂(10-11)", "note": "SiCl3OH* is taken as it lands from the gas, with no full bond from its Si to the slab. A form with one may be much lower, and may be the one in which it lands on another face.", "rev-vdW-DF2": 0.94, "r²SCAN+rVV10": 1.03, "optB88-vdW": 1.0, "RPBE": 1.12}, {"member": "tetragonal MoSi₂(110)", "rev-vdW-DF2": 0.03, "r²SCAN+rVV10": 0.01, "optB88-vdW": 0.01, "RPBE": 0.01}, {"member": "tetragonal MoSi₂(112)", "note": "SiCl3OH* is taken as it lands from the gas, with no full bond from its Si to the slab. A form with one may be much lower, and may be the one in which it lands on another face.", "rev-vdW-DF2": 0.68, "r²SCAN+rVV10": 0.72, "optB88-vdW": 0.74, "RPBE": 1.0}, {"member": "tetragonal WSi₂(112)", "note": "SiCl3OH* is taken as it lands from the gas, with no full bond from its Si to the slab. A form with one may be much lower, and may be the one in which it lands on another face.", "rev-vdW-DF2": 0.59, "r²SCAN+rVV10": 0.74, "optB88-vdW": 0.59, "RPBE": 0.79}], "agreement": {"margin": 0.05, "all methods but RPBE": {"on_each_member's_sign": {"agree": 6, "disagree": 0, "too_close_to_tell": 1}, "on_each_pair's_order": {"agree": 17, "disagree": 1, "too_close_to_tell": 3}}, "all methods": {"on_each_member's_sign": {"agree": 6, "disagree": 0, "too_close_to_tell": 1}, "on_each_pair's_order": {"agree": 16, "disagree": 2, "too_close_to_tell": 3}}, "r²SCAN+rVV10 against rev-vdW-DF2": {"on_each_member's_sign": {"agree": 6, "disagree": 0, "too_close_to_tell": 1}, "on_each_pair's_order": {"agree": 18, "disagree": 0, "too_close_to_tell": 3}, "mean_difference": 0.07, "mean_absolute_difference_as_percent_of_the_mean_size": 13.9, "mean_absolute_difference_in_changes_between_members_as_percent_of_their_mean_size": 17.4}, "optB88-vdW against rev-vdW-DF2": {"on_each_member's_sign": {"agree": 6, "disagree": 0, "too_close_to_tell": 1}, "on_each_pair's_order": {"agree": 19, "disagree": 0, "too_close_to_tell": 2}, "mean_difference": 0.0329, "mean_absolute_difference_as_percent_of_the_mean_size": 7.1, "mean_absolute_difference_in_changes_between_members_as_percent_of_their_mean_size": 9.8}, "RPBE against rev-vdW-DF2": {"on_each_member's_sign": {"agree": 6, "disagree": 0, "too_close_to_tell": 1}, "on_each_pair's_order": {"agree": 18, "disagree": 1, "too_close_to_tell": 2}, "mean_difference": 0.189, "mean_absolute_difference_as_percent_of_the_mean_size": 35.6, "mean_absolute_difference_in_changes_between_members_as_percent_of_their_mean_size": 32.6}}}]}